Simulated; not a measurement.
{"formula": "Pr2MoTe4O14", "space_group": "P-1", "property": "orbital make-up of the electronic states", "method": {"name": "r²SCAN, with Löwdin's projections of the states", "program": "our DFT code", "known_error": "In our tests on 61 crystals, our DFT code and VASP agreed within 0.05 eV on a centre and 1 point on a share nine times in ten, but another choice of orbitals often changes a share by 10 to 60% of itself, and typically moves a centre by 0.1 eV, or by 0.3 for an early metal's d and 0.7 for a metal's p."}, "notes": ["Our DFT code projects the states on free atoms' orbitals, made orthogonal by Löwdin's method, and our own script averages over energy, so counts and shares are approximate.", "A shell's centre is the mean energy of the middle 80% of its filled states, over all its element's atoms, and its marks are the means around their 10% and 90% points. Its count includes its share of the bonds, so a formally empty shell has one too.", "What a shell has below the lowest energy that is counted, as in the 2s bands of N, O and F, is left out, so its count can be short.", "Energies are from the valence-band top, and states are counted down to −12 eV, or −17 for Te 5s. A shell may have gaps between its marks, so its centre is a mean and needn't be a level. Weight in a distant band can pull a mark far out, and the centre too.", "The shares of the highest filled and the lowest empty state are means over any states that are degenerate with them. Those within 0.3 eV can differ, since a flatter band nearby can outweigh that state.", "The rest of the states lies in shells that aren't named, such as most elements' outer s, or in no orbital, as between the atoms. Most metals' empty p shells aren't projected on, so their neighbours' counts and shares take in part of that weight.", "The d shell of Pr is wide enough to take in part of the neighbours' states, so its weight in the filled states can be too high.", "These states are calculated without spin–orbit coupling, which would split Te 5p.", "The remaining notes are on the crystal's structure and ground state.", "Pr is calculated as trivalent, with its 4f electrons held in the core, so their moment and levels are left out. Its PAW file is pslibrary's, regenerated with an added f projector that was set by agreement with VASP.", "Pr's filled 4f level can really lie above the anions' bands, and narrow the gap greatly.", "The gap in r²SCAN is usually too narrow, unless a real 4f level lies inside it.", "The ground state's values with spin–orbit coupling are our DFT code's without it, plus the changes that VASP finds in r²SCAN, since our DFT code can't add it with our PAW files that hold 4f electrons in the core."], "values": {"filled_shells": {"Pr 5d": {"electrons_per_atom": 1.1, "centre_eV": -3.07, "lower_mark_eV": -5.4, "upper_mark_eV": -1.3}, "Mo 4d": {"electrons_per_atom": 3.4, "centre_eV": -4.0, "lower_mark_eV": -4.9, "upper_mark_eV": -3.0}, "Te 5s": {"electrons_per_atom": 1.4, "centre_eV": -8.06, "lower_mark_eV": -10.4, "upper_mark_eV": -1.0}, "Te 5p": {"electrons_per_atom": 1.9, "centre_eV": -4.08, "lower_mark_eV": -6.2, "upper_mark_eV": -1.1}, "O 2p": {"electrons_per_atom": 4.9, "centre_eV": -2.41, "lower_mark_eV": -5.2, "upper_mark_eV": -0.8}}, "shares_within_0.3_eV_of_the_valence_band_top_percent": {"O 2p": 74, "Te 5s": 12, "Te 5p": 10, "Pr 5d": 1, "the rest": 3}, "shares_within_0.3_eV_of_the_conduction_band_bottom_percent": {"Te 5p": 31, "Mo 4d": 29, "O 2p": 24, "Pr 5d": 5, "the rest": 12}, "shares_of_the_highest_filled_state_percent": {"O 2p": 75, "Te 5s": 12, "Te 5p": 10, "Pr 5d": 1, "the rest": 3}, "shares_of_the_lowest_empty_state_percent": {"Te 5p": 37, "Mo 4d": 24, "O 2p": 21, "Pr 5d": 4, "the rest": 14}}, "structure": {"cell": {"a": 7.02, "b": 10.038, "c": 10.219, "alpha": 89.82, "beta": 72.62, "gamma": 86.7}, "sites": [["Pr", "2i", 0.1481, 0.1941, 0.4141], ["Pr", "2i", 0.2835, 0.9613, 0.7125], ["Mo", "2i", 0.0244, 0.4641, 0.7324], ["Te", "2i", 0.1406, 0.2277, 0.04], ["Te", "2i", 0.2391, 0.8923, 0.2189], ["Te", "2i", 0.4222, 0.6673, 0.8733], ["Te", "2i", 0.4392, 0.7073, 0.4549], ["O", "2i", -0.0017, 0.9141, 0.3634], ["O", "2i", 0.0832, 0.1077, 0.1888], ["O", "2i", 0.1061, 0.3839, 0.5691], ["O", "2i", 0.1046, 0.6441, 0.1428], ["O", "2i", 0.1323, 0.3887, 0.2671], ["O", "2i", 0.1957, 0.107, 0.8977], ["O", "2i", 0.2035, 0.789, 0.5681], ["O", "2i", 0.2089, 0.7957, 0.9048], ["O", "2i", 0.2393, 0.5093, 0.7732], ["O", "2i", 0.3648, 0.7347, 0.2898], ["O", "2i", 0.3745, 0.0066, 0.2987], ["O", "2i", 0.4062, 0.1469, 0.5468], ["O", "2i", 0.4284, 0.217, 0.0442], ["O", "2i", 0.483, 0.2722, 0.3076]], "relaxed_in": "r²SCAN", "starting_structure": "a measured one from the Crystallography Open Database"}, "ground_state": {"method": "r²SCAN", "program": "our DFT code", "energy_above_hull_meV_per_atom": 0, "magnetic_order_without_4f_moments": "none"}, "run_times": {"this_property": ["Our DFT code, r²SCAN single point with density of states (42 atoms, 36 k-points, 324-point k-mesh for the density of states): 5.4 min on 16 vCPUs (AMD EPYC)."]}}